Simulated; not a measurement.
{"formula": "Cu2Nb8O21", "space_group": "C2/m", "property": "a calculation that gave no result", "of": {"calculation": "a search for hops corrected in HSE06", "settings": {"ion": "Cu", "by": "interstitial", "directions": 1}}, "method": {"name": "a search for hops corrected in HSE06, for the crystal as relaxed in r²SCAN", "program": "dft"}, "notes": ["The remaining notes are on the crystal's structure and ground state.", "r²SCAN binds monovalent Cu in oxides too weakly against divalent Cu and the metal, by about 0.1 eV for each Cu atom in our test against measurement. So it makes Cu₂O unstable against CuO and Cu, though the real one is stable.", "r²SCAN puts Cu's and Ag's filled d levels too high, so such a compound's gap is typically 0.8 to 1.5 eV too narrow, and can close."], "structure": {"cell": {"a": 10.575, "b": 6.433, "c": 10.192, "beta": 100.25}, "sites": [["Cu", "4g", 0, 0.2497, 0], ["Nb", "4i", 0.0015, 0, 0.6857], ["Nb", "4i", 0.2445, 0, 0.9353], ["Nb", "4i", 0.3008, 0, 0.2725], ["Nb", "4i", 0.3797, 0, 0.666], ["O", "2c", 0, 0, 0.5], ["O", "4i", 0.0508, 0, 0.8899], ["O", "4i", 0.2028, 0, 0.7248], ["O", "4i", 0.3368, 0, 0.4898], ["O", "4i", 0.4119, 0, 0.8909], ["O", "8j", 0.046, 0.3144, 0.688], ["O", "8j", 0.1579, 0.1838, 0.3129], ["O", "8j", 0.2297, 0.3197, 0.8927]], "relaxed_in": "r²SCAN", "starting_structure": "a measured one from the Crystallography Open Database"}, "ground_state": {"method": "r²SCAN", "program": "dft", "energy_above_hull_meV_per_atom": 12, "magnetic_order": "none"}, "notes_on_the_results": {"notes": ["No barrier is given for interstitial Cu, since HSE06's saddle wasn't reached in 10 steps. The search ran in the learned potential PET-MAD, in a supercell of 93 atoms that repeats every 10.2 Å, with the crystal's lattice held. The interstitial is made by adding Cu⁺, against a uniform background charge. The lattice is r²SCAN's, and HSE06's own could give another barrier. r²SCAN by the DFT code ran first, and put the saddle that seems to limit the path at 0.22 eV above one form of the interstitial, which needn't be the lowest in r²SCAN, with no correction for the cell's size. That isn't HSE06's value. As the potential relaxes it in this supercell, without DFT, the interstitial can rest in several forms. Form A is at (0.30, 0.30, 0.49), with 3 O at 1.96 to 2.12 Å, 3 more O at 2.31 to 2.58 Å and 5 Nb at 2.73 to 3.16 Å. Form B, which is 0.33 eV higher, is at (0.47, 0.21, 0.49), with 4 O at 1.95 to 2.09 Å, 1 more O at 2.36 Å and 5 Nb at 2.67 to 3.02 Å. Form C, which is 0.59 eV higher, is a pair of Cu atoms 2.25 Å apart that share one Cu site. Energies are counted from the interstitial's lowest form, and the potential's values, in the same supercell, are in brackets. Those values, all of the potential's other figures below and the lengths of the hops come from structures that the potential relaxed and DFT didn't. The interstitial's hops calculated in HSE06 are one from form A to form A, of 2.62 Å along b, with its saddle at 0.27 eV (0.38); one from form A to form A, of 3.41 Å, at 0.27 eV (0.38); one from form A to form A, of 3.81 Å along b, at 0.28 eV (0.38); one from form A to form A, of 4.92 Å along ⟨110⟩, at 0.78 eV (0.41). DFT's steps broke off before they had settled the saddle at 0.78 eV, so that energy is only the last step's, and is no result. The potential's own energies, on structures that it relaxed and DFT didn't, give 0.38 eV in this supercell. Taken as they stand, DFT's give a path along b at 0.27 eV. That figure comes from a run that broke down, so it is no result. The path also needs 1 other kind of hop, with a lower saddle, which only the potential calculated. In the supercell the potential has 0.38 eV for the saddle that limits its own easiest path, and on the same structures, with no atom moved, a second potential, PET-OMat, has 0.23 eV."]}, "run_times": {"this_calculation": ["HSE06 single point, 23 runs: from 15 s (31 atoms, 9 k-points) to 71 s (94 atoms, 1 k-point, charged cell) on 16 vCPUs (AMD EPYC), summing to 22 min.", "r²SCAN single point, 11 runs: from 10 s (31 atoms, 9 k-points) to 39 s (94 atoms, 1 k-point, charged cell) on 4 vCPUs (AMD EPYC), summing to 5.0 min.", "The learned potential PET-MAD, relaxations and nudged elastic bands for an interstitial's hops, then single points of the smaller cell in PET-OMat (94 atoms, at least 22 paths, minima and saddles relaxed again with 280 atoms): 2.2 h on 16 vCPUs (Intel Xeon).", "The learned potential PET-MAD, finite-difference Hessian to precondition DFT's steps, 5 runs (94 atoms): 96 s to 2.5 min each on 4 vCPUs, summing to 9.5 min.", "r²SCAN single point, 2 runs (94 atoms, 1 k-point, charged cell): 39 to 43 s each on 4 vCPUs (AMD EPYC).", "Together these used 42 vCPU-hours."]}}